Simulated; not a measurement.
{"formula": "Ba2ZnF6", "space_group": "P2_1/c", "property": "spin–orbit splittings at the band edges", "method": {"name": "r²SCAN with spin–orbit coupling", "program": "dft", "known_error": "In our tests on 11 semiconductors with no atom heavier than tellurium, r²SCAN's split-off energies were typically 5% under the measured ones (in Carrier and Wei, arXiv:cond-mat/0403409), while its gaps are usually too narrow, and its spin splittings have had only one test against measurement (Sakano et al., arXiv:1205.3005)."}, "notes": ["The bands, and so the gap, were made self-consistent with spin–orbit coupling, with no atom moved.", "The crystal has an inversion, which with time reversal keeps every level twofold, so no band's spins are split.", "The remaining notes are on the crystal's structure and ground state.", "The gap of a halide in r²SCAN is typically 25 to 35% too narrow, by our tests."], "caution": "The crystal's structure or ground state is in some doubt; see the notes after the results.", "structure": {"cell": {"a": 5.506, "b": 6.912, "c": 9.423, "beta": 121.16}, "sites": [["Ba", "4e", 0.2837, 0.0974, 0.7356], ["Zn", "2a", 0, 0, 0], ["F", "4e", 0.1484, 0.0366, 0.2415], ["F", "4e", 0.1956, 0.7296, 0.057], ["F", "4e", 0.3483, 0.1436, 0.0388]], "relaxed_in": "r²SCAN", "starting_structure": "a calculated one from the Alexandria database"}, "values": {"r²SCAN_gap_without_the_coupling_eV": 6.16, "r²SCAN_gap_with_the_coupling_eV": 6.16, "valence_top_at": "Γ", "conduction_bottom_at": "Γ", "valence_spin_splitting_meV": 0, "valence_spin_splitting_coefficient_α_eV_Å": 0, "conduction_spin_splitting_meV": 0, "conduction_spin_splitting_coefficient_α_eV_Å": 0}, "ground_state": {"method": "r²SCAN", "program": "dft", "energy_above_hull_meV_per_atom": 41, "magnetic_order": "none"}, "notes_on_the_results": {"notes": ["Without the coupling, neither edge is a threefold level that lies clear of the other bands, so no split-off energy is given.", "The remaining notes are on the crystal's structure and ground state.", "The crystal lies 41 meV per atom above another structure of this formula, one built by analogy with a form of Ba₂CuF₆, in space group Cmce.", "Another structure of this formula, one from the Materials Project in space group I4/mmm, lies 36 meV per atom below the crystal."]}, "run_times": {"this_property": ["r²SCAN+SOC single point with band energies (18 atoms, 36 k-points, with a search for the band edges over many further k-points): 36 s on 16 vCPUs (Intel Xeon)."]}}